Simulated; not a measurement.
{"material": "amorphous Nd₂O₃ on 4H-SiC", "family": "amorphous insulators on GaN and silicon carbide", "design": {"channel": "4H-SiC", "host": "Nd", "guest": null, "share": 0.5, "nitrogen": 0}, "what": "one periodic stack of partly crystallised Nd₂O₃ and 4H-SiC(0001), with two interfaces", "formula": "Nd34C120H24O63Si120", "method": "Quenched from the melt with the learned potential PET-MAD, and partly relaxed in r²SCAN (our DFT code) with the channel's inner planes held. The barriers use this stack's line-up, HSE06 edges for the channel, and dielectric-dependent PBE0 edges for the vibrating glass. The channel is two mirrored halves, whose backs are capped with hydrogen and face each other across a gap.", "check_against_measurements": {"summary": "Barriers for holes were compared with 18 photoemission values from three groups, mostly of simple oxides on GaN. A change of insulator within one group's values was 0.63 eV off, against 1.03 eV for predicting no change, but among the metal oxides alone it was hardly better than predicting no change. Barriers for electrons failed the same check (1.6 eV off, no better than no change), and oxynitrides, the interface's own dipole and the other properties are unchecked.", "properties": {"barrier for holes": {"bar": "missed, with an error in a change of 0.63 eV, where 0.5 was allowed and predicting no change gives 1.03", "least_change_taken_as_resolved": "0.65 eV"}}, "failed": {"barrier for electrons": "an error in a change of 1.63 eV, against a bar of 0.50 and 1.60 for predicting no change"}}, "known_limit": "Against 12 measured cases on GaN and SiC, ten of this method's conduction edges were within about 0.8 eV, as often high as low. MgO's was about 3 eV too low, and that of an oxide of Al and Ti 1.5 eV too high. So a change in the barrier for electrons between insulators was no better than predicting none. Where our DFT code holds a lanthanide's 4f shell in the core, it uses pslibrary's PAW files with an added f projector. That projector was set by agreement with VASP, so a repeat in VASP isn't wholly independent.", "caveats": ["The learned potential treated Nd as La. DFT has Nd with its 4f shell in the core, so the edges leave out any 4f levels.", "By our own rule, a cell is partly crystallised if its cations' strongest Bragg peak is over half a perfect crystal's. Glassy ones have 0.15 to 0.4 of it, and some lie between.", "The hybrid's gaps of these glasses can miss those of real films by about 2 eV either way. Silica's is 9.9 eV against a measured 8.9 (Afanas'ev and Stesmans, 2000), and MgO's barriers on GaN are 2.3 eV for holes and 0.1 for electrons, against a measured 1.2 and 2.8 (Supardan and colleagues, 2019)."], "caution": "Some of these results are doubtful; see the notes after them.", "quench_ps": 13.8, "partly_crystallised": true, "strongest_bragg_peak_of_the_cations": 0.533, "barriers_ev": {"electrons": -1.02, "holes": 2.836}, "r2scan_gap_at_one_k_point_ev": 1.478, "largest_force_left_ev_angstrom": 0.259, "structure_from_learned_potential": {"lattice_angstrom": [[9.228, 5.328, 0.0], [-9.228, 5.328, 0.0], [0.0, 0.0, 46.283]], "sites_fractional": [["Si", 0.9999, 0.506, 0.5908], ["Si", 0.1601, 0.8319, 0.5931], ["Si", 1.0, 0.0022, 0.5924], ["Si", 0.1659, 0.3389, 0.5931], ["Si", 0.3305, 0.6714, 0.5921], ["Si", 0.3386, 0.1659, 0.5923], ["Si", 0.4956, 0.4984, 0.5943], ["Si", 0.6664, 0.8312, 0.5939], ["Si", 0.5024, 0.9994, 0.5926], ["Si", 0.6708, 0.3297, 0.5908], ["Si", 0.8224, 0.6538, 0.5916], ["Si", 0.8345, 0.1666, 0.5923], ["C", 0.1662, 0.6708, 0.5778], ["C", 0.3324, 0.997, 0.5792], ["C", 0.1693, 0.1697, 0.5799], ["C", 0.3324, 0.5025, 0.5795], ["C", 0.5018, 0.8335, 0.5791], ["C", 0.5023, 0.3349, 0.5793], ["C", 0.6611, 0.6636, 0.5792], ["C", 0.8325, 0.9988, 0.5792], ["C", 0.6671, 0.1628, 0.5779], ["C", 0.8317, 0.4972, 0.5768], ["C", 0.9928, 0.8299, 0.5796], ["C", 0.9996, 0.3352, 0.5788], ["Si", 0.1668, 0.6678, 0.5375], ["Si", 0.3332, 0.9991, 0.5381], ["Si", 0.1672, 0.1674, 0.5383], ["Si", 0.3333, 0.5004, 0.5382], ["Si", 0.5006, 0.8335, 0.5381], ["Si", 0.5004, 0.3341, 0.5382], ["Si", 0.6651, 0.666, 0.5382], ["Si", 0.8328, 0.9994, 0.5381], ["Si", 0.6667, 0.1656, 0.5375], ["Si", 0.833, 0.4996, 0.537], ["Si", 0.9985, 0.8326, 0.5382], ["Si", 1.0, 0.3335, 0.5379], ["C", 0.1667, 0.5, 0.5242], ["C", 0.3333, 0.8333, 0.5242], ["C", 0.1667, 1.0, 0.5242], ["C", 0.3333, 0.3333, 0.5242], ["C", 0.5, 0.6667, 0.5242], ["C", 0.5, 0.1667, 0.5242], ["C", 0.6667, 0.5, 0.5242], ["C", 0.8333, 0.8333, 0.5242], ["C", 0.6667, 1.0, 0.5242], ["C", 0.8333, 0.3333, 0.5242], ["C", 0.0, 0.6667, 0.5242], ["C", 0.0, 0.1667, 0.5242], ["Si", 0.1667, 0.5, 0.4833], ["Si", 0.3333, 0.8333, 0.4833], ["Si", 0.1667, 1.0, 0.4833], ["Si", 0.3333, 0.3333, 0.4833], ["Si", 0.5, 0.6667, 0.4833], ["Si", 0.5, 0.1667, 0.4833], ["Si", 0.6667, 0.5, 0.4833], ["Si", 0.8333, 0.8333, 0.4833], ["Si", 0.6667, 1.0, 0.4833], ["Si", 0.8333, 0.3333, 0.4833], ["Si", 0.0, 0.6667, 0.4833], ["Si", 0.0, 0.1667, 0.4833], ["C", 0.1667, 0.6667, 0.4697], ["C", 0.3333, 0.0, 0.4697], ["C", 0.1667, 0.1667, 0.4697], ["C", 0.3333, 0.5, 0.4697], ["C", 0.5, 0.8333, 0.4697], ["C", 0.5, 0.3333, 0.4697], ["C", 0.6667, 0.6667, 0.4697], ["C", 0.8333, 0.0, 0.4697], ["C", 0.6667, 0.1667, 0.4697], ["C", 0.8333, 0.5, 0.4697], ["C", 0.0, 0.8333, 0.4697], ["C", 0.0, 0.3333, 0.4697], ["Si", 0.1667, 0.6667, 0.4289], ["Si", 0.3333, 0.0, 0.4289], ["Si", 0.1667, 0.1667, 0.4289], ["Si", 0.3333, 0.5, 0.4289], ["Si", 0.5, 0.8333, 0.4289], ["Si", 0.5, 0.3333, 0.4289], ["Si", 0.6667, 0.6667, 0.4289], ["Si", 0.8333, 0.0, 0.4289], ["Si", 0.6667, 0.1667, 0.4289], ["Si", 0.8333, 0.5, 0.4289], ["Si", 0.0, 0.8333, 0.4289], ["Si", 0.0, 0.3333, 0.4289], ["C", 1.0, 0.5, 0.4154], ["C", 0.1667, 0.8333, 0.4154], ["C", 0.0, 0.0, 0.4154], ["C", 0.1667, 0.3333, 0.4154], ["C", 0.3333, 0.6667, 0.4154], ["C", 0.3333, 0.1667, 0.4154], ["C", 0.5, 0.5, 0.4154], ["C", 0.6667, 0.8333, 0.4154], ["C", 0.5, 1.0, 0.4154], ["C", 0.6667, 0.3333, 0.4154], ["C", 0.8333, 0.6667, 0.4154], ["C", 0.8333, 0.1667, 0.4154], ["Si", 1.0, 0.5, 0.3745], ["Si", 0.1667, 0.8333, 0.3745], ["Si", 0.0, 0.0, 0.3745], ["Si", 0.1667, 0.3333, 0.3745], ["Si", 0.3333, 0.6667, 0.3745], ["Si", 0.3333, 0.1667, 0.3745], ["Si", 0.5, 0.5, 0.3745], ["Si", 0.6667, 0.8333, 0.3745], ["Si", 0.5, 1.0, 0.3745], ["Si", 0.6667, 0.3333, 0.3745], ["Si", 0.8333, 0.6667, 0.3745], ["Si", 0.8333, 0.1667, 0.3745], ["C", 0.1667, 0.6667, 0.3609], ["C", 0.3333, 0.0, 0.3609], ["C", 0.1667, 0.1667, 0.3609], ["C", 0.3333, 0.5, 0.3609], ["C", 0.5, 0.8333, 0.3609], ["C", 0.5, 0.3333, 0.3609], ["C", 0.6667, 0.6667, 0.3609], ["C", 0.8333, 0.0, 0.3609], ["C", 0.6667, 0.1667, 0.3609], ["C", 0.8333, 0.5, 0.3609], ["C", 0.0, 0.8333, 0.3609], ["C", 0.0, 0.3333, 0.3609], ["H", 0.1667, 0.6667, 0.3378], ["H", 0.3333, 0.0, 0.3378], ["H", 0.1667, 0.1667, 0.3378], ["H", 0.3333, 0.5, 0.3378], ["H", 0.5, 0.8333, 0.3378], ["H", 0.5, 0.3333, 0.3378], ["H", 0.6667, 0.6667, 0.3378], ["H", 0.8333, 0.0, 0.3378], ["H", 0.6667, 0.1667, 0.3378], ["H", 0.8333, 0.5, 0.3378], ["H", 0.0, 0.8333, 0.3378], ["H", 0.0, 0.3333, 0.3378], ["Si", 0.0024, 0.4966, 0.9996], ["Si", 0.1664, 0.8339, 0.9979], ["Si", 0.9967, 0.9986, 0.0001], ["Si", 0.1663, 0.33, 0.9996], ["Si", 0.3332, 0.6613, 0.9996], ["Si", 0.3371, 0.17, 0.9989], ["Si", 0.5065, 0.503, 0.0006], ["Si", 0.6608, 0.8328, 0.0012], ["Si", 0.4982, 0.9993, 0.9995], ["Si", 0.673, 0.3408, 0.0007], ["Si", 0.8347, 0.6707, 1.0], ["Si", 0.8273, 0.1624, 0.0002], ["C", 0.1676, 0.6669, 0.0123], ["C", 0.3319, 0.0004, 0.0124], ["C", 0.1672, 0.1648, 0.0128], ["C", 0.3339, 0.4965, 0.0134], ["C", 0.4951, 0.832, 0.0139], ["C", 0.5023, 0.3342, 0.0136], ["C", 0.669, 0.6695, 0.0143], ["C", 0.831, 0.9986, 0.0139], ["C", 0.6642, 0.1676, 0.0135], ["C", 0.8391, 0.5051, 0.0136], ["C", 0.0021, 0.8348, 0.0131], ["C", 0.9991, 0.3294, 0.0133], ["Si", 0.1668, 0.6671, 0.0538], ["Si", 0.3328, 0.9999, 0.0538], ["Si", 0.1669, 0.1664, 0.0541], ["Si", 0.3333, 0.4993, 0.0543], ["Si", 0.4988, 0.8331, 0.0545], ["Si", 0.5, 0.3331, 0.0543], ["Si", 0.6672, 0.6672, 0.0547], ["Si", 0.8331, 0.9998, 0.0545], ["Si", 0.666, 0.1667, 0.0543], ["Si", 0.8346, 0.5012, 0.0544], ["Si", 0.0007, 0.8335, 0.0541], ["Si", 0.9999, 0.3326, 0.0542], ["C", 0.1667, 0.5, 0.0679], ["C", 0.3333, 0.8333, 0.0679], ["C", 0.1667, 1.0, 0.0679], ["C", 0.3333, 0.3333, 0.0679], ["C", 0.5, 0.6667, 0.0679], ["C", 0.5, 0.1667, 0.0679], ["C", 0.6667, 0.5, 0.0679], ["C", 0.8333, 0.8333, 0.0679], ["C", 0.6667, 1.0, 0.0679], ["C", 0.8333, 0.3333, 0.0679], ["C", 0.0, 0.6667, 0.0679], ["C", 0.0, 0.1667, 0.0679], ["Si", 0.1667, 0.5, 0.1088], ["Si", 0.3333, 0.8333, 0.1088], ["Si", 0.1667, 1.0, 0.1088], ["Si", 0.3333, 0.3333, 0.1088], ["Si", 0.5, 0.6667, 0.1088], ["Si", 0.5, 0.1667, 0.1088], ["Si", 0.6667, 0.5, 0.1088], ["Si", 0.8333, 0.8333, 0.1088], ["Si", 0.6667, 1.0, 0.1088], ["Si", 0.8333, 0.3333, 0.1088], ["Si", 0.0, 0.6667, 0.1088], ["Si", 0.0, 0.1667, 0.1088], ["C", 0.1667, 0.6667, 0.1224], ["C", 0.3333, 0.0, 0.1224], ["C", 0.1667, 0.1667, 0.1224], ["C", 0.3333, 0.5, 0.1224], ["C", 0.5, 0.8333, 0.1224], ["C", 0.5, 0.3333, 0.1224], ["C", 0.6667, 0.6667, 0.1224], ["C", 0.8333, 0.0, 0.1224], ["C", 0.6667, 0.1667, 0.1224], ["C", 0.8333, 0.5, 0.1224], ["C", 0.0, 0.8333, 0.1224], ["C", 0.0, 0.3333, 0.1224], ["Si", 0.1667, 0.6667, 0.1632], ["Si", 0.3333, 0.0, 0.1632], ["Si", 0.1667, 0.1667, 0.1632], ["Si", 0.3333, 0.5, 0.1632], ["Si", 0.5, 0.8333, 0.1632], ["Si", 0.5, 0.3333, 0.1632], ["Si", 0.6667, 0.6667, 0.1632], ["Si", 0.8333, 0.0, 0.1632], ["Si", 0.6667, 0.1667, 0.1632], ["Si", 0.8333, 0.5, 0.1632], ["Si", 0.0, 0.8333, 0.1632], ["Si", 0.0, 0.3333, 0.1632], ["C", 1.0, 0.5, 0.1767], ["C", 0.1667, 0.8333, 0.1767], ["C", 0.0, 0.0, 0.1767], ["C", 0.1667, 0.3333, 0.1767], ["C", 0.3333, 0.6667, 0.1767], ["C", 0.3333, 0.1667, 0.1767], ["C", 0.5, 0.5, 0.1767], ["C", 0.6667, 0.8333, 0.1767], ["C", 0.5, 1.0, 0.1767], ["C", 0.6667, 0.3333, 0.1767], ["C", 0.8333, 0.6667, 0.1767], ["C", 0.8333, 0.1667, 0.1767], ["Si", 1.0, 0.5, 0.2176], ["Si", 0.1667, 0.8333, 0.2176], ["Si", 0.0, 0.0, 0.2176], ["Si", 0.1667, 0.3333, 0.2176], ["Si", 0.3333, 0.6667, 0.2176], ["Si", 0.3333, 0.1667, 0.2176], ["Si", 0.5, 0.5, 0.2176], ["Si", 0.6667, 0.8333, 0.2176], ["Si", 0.5, 1.0, 0.2176], ["Si", 0.6667, 0.3333, 0.2176], ["Si", 0.8333, 0.6667, 0.2176], ["Si", 0.8333, 0.1667, 0.2176], ["C", 0.1667, 0.6667, 0.2312], ["C", 0.3333, 0.0, 0.2312], ["C", 0.1667, 0.1667, 0.2312], ["C", 0.3333, 0.5, 0.2312], ["C", 0.5, 0.8333, 0.2312], ["C", 0.5, 0.3333, 0.2312], ["C", 0.6667, 0.6667, 0.2312], ["C", 0.8333, 0.0, 0.2312], ["C", 0.6667, 0.1667, 0.2312], ["C", 0.8333, 0.5, 0.2312], ["C", 0.0, 0.8333, 0.2312], ["C", 0.0, 0.3333, 0.2312], ["H", 0.1667, 0.6667, 0.2544], ["H", 0.3333, 0.0, 0.2544], ["H", 0.1667, 0.1667, 0.2544], ["H", 0.3333, 0.5, 0.2544], ["H", 0.5, 0.8333, 0.2544], ["H", 0.5, 0.3333, 0.2544], ["H", 0.6667, 0.6667, 0.2544], ["H", 0.8333, 0.0, 0.2544], ["H", 0.6667, 0.1667, 0.2544], ["H", 0.8333, 0.5, 0.2544], ["H", 0.0, 0.8333, 0.2544], ["H", 0.0, 0.3333, 0.2544], ["Nd", 0.5294, 0.9001, 0.8393], ["Nd", 0.3919, 0.2457, 0.7292], ["O", 0.4018, 0.1854, 0.6837], ["O", 0.2817, 0.7667, 0.8423], ["O", 0.6716, 0.8302, 0.6298], ["Nd", 0.8949, 0.8056, 0.656], ["O", 0.3446, 0.1782, 0.9627], ["O", 0.1731, 0.552, 0.6912], ["O", 0.7542, 0.8447, 0.6928], ["Nd", 0.3662, 0.4551, 0.9323], ["Nd", 0.9695, 0.2628, 0.9313], ["Nd", 0.16, 0.4156, 0.7295], ["O", 0.5693, 0.6738, 0.8262], ["O", 0.9423, 0.8148, 0.7522], ["O", 0.7109, 0.8669, 0.7599], ["Nd", 0.6047, 0.3922, 0.6592], ["O", 0.5342, 0.1158, 0.8468], ["Nd", 0.4017, 0.6269, 0.6651], ["O", 0.1664, 0.8379, 0.9615], ["O", 0.6859, 0.3198, 0.6255], ["O", 0.6171, 0.4082, 0.8403], ["O", 0.3256, 0.6845, 0.6272], ["O", 0.8384, 0.6843, 0.9644], ["Nd", 0.5676, 0.1996, 0.9328], ["O", 0.1301, 0.6568, 0.903], ["Nd", 0.7818, 0.8315, 0.9333], ["O", 0.801, 0.3238, 0.9073], ["O", 0.4301, 0.4679, 0.7035], ["O", 0.0593, 0.2244, 0.6929], ["O", 0.459, 0.8604, 0.6907], ["O", 0.6912, 0.3645, 0.9657], ["Nd", 0.0647, 0.7608, 0.8627], ["O", 0.9882, 0.9928, 0.9644], ["Nd", 0.7801, 0.3144, 0.8561], ["O", 0.331, 0.1948, 0.8121], ["Nd", 0.0029, 0.1114, 0.8607], ["O", 0.0917, 0.9234, 0.6904], ["O", 0.1544, 0.3229, 0.8915], ["O", 0.841, 0.1665, 0.6277], ["Nd", 0.6149, 0.5761, 0.8703], ["O", 0.2384, 0.8452, 0.7584], ["Nd", 0.6445, 0.641, 0.7264], ["O", 0.81, 0.1503, 0.9652], ["O", 0.7869, 0.5544, 0.7042], ["Nd", 0.0602, 0.5588, 0.7985], ["O", 0.9471, 0.9863, 0.8099], ["Nd", 0.342, 0.8025, 0.9309], ["O", 0.6441, 0.8319, 0.9664], ["Nd", 0.5664, 0.2403, 0.7971], ["O", 0.1454, 0.8365, 0.6284], ["O", 0.7922, 0.1015, 0.8444], ["O", 0.487, 0.3606, 0.9007], ["O", 0.4849, 0.4913, 0.6304], ["Nd", 0.1927, 0.1883, 0.6579], ["Nd", 0.1647, 0.0287, 0.9308], ["Nd", 0.1528, 0.9814, 0.7872], ["O", 0.8376, 0.6881, 0.8937], ["O", 0.5694, 0.9963, 0.7941], ["O", 0.165, 0.3212, 0.9638], ["O", 0.4914, 0.9974, 0.964], ["Nd", 0.9419, 0.0161, 0.7246], ["Nd", 0.3254, 0.9501, 0.6607], ["O", 0.8201, 0.3317, 0.7996], ["O", 0.9975, 0.5175, 0.8492], ["O", 0.1636, 0.3494, 0.629], ["O", 0.7947, 0.6201, 0.6265], ["Nd", 0.7762, 0.3284, 0.7303], ["O", 0.752, 0.2474, 0.6851], ["Nd", 0.9787, 0.3772, 0.6584], ["Nd", 0.3799, 0.181, 0.8638], ["O", 0.1726, 0.1622, 0.752], ["Nd", 0.788, 0.7483, 0.795], ["O", 0.3527, 0.1634, 0.6276], ["O", 0.3323, 0.6451, 0.9643], ["O", 0.001, 0.5252, 0.6252], ["O", 0.1815, 0.4332, 0.819], ["Nd", 0.8299, 0.1118, 0.7904], ["Nd", 0.6845, 0.0101, 0.663], ["O", 0.3599, 0.6042, 0.7605], ["O", 0.9979, 0.743, 0.8122], ["Nd", 0.9023, 0.5597, 0.9317], ["Nd", 0.0553, 0.7246, 0.7227], ["O", 0.3592, 0.0185, 0.9083], ["O", 0.901, 0.2048, 0.7442], ["O", 0.4531, 0.6521, 0.8959], ["O", 0.9222, 0.0407, 0.9073], ["O", 0.5246, 0.5119, 0.9657], ["O", 0.539, 0.1572, 0.7478], ["Nd", 0.3917, 0.4726, 0.7971], ["Nd", 0.2186, 0.5397, 0.8665], ["O", 0.1364, 0.0048, 0.8736], ["O", 0.0052, 0.0116, 0.6283], ["O", 0.5707, 0.4558, 0.7652], ["O", 0.0111, 0.5132, 0.7476], ["O", 0.0061, 0.4839, 0.9643], ["Nd", 0.4661, 0.8741, 0.75], ["O", 0.5113, 0.0, 0.6284]]}, "structure_after_r2scan": {"lattice_angstrom": [[9.228, 5.328, 0.0], [-9.228, 5.328, 0.0], [0.0, 0.0, 46.283]], "sites_fractional": [["Si", 0.9975, 0.5055, 0.5914], ["Si", 0.1637, 0.8326, 0.5935], ["Si", 0.0022, 0.0062, 0.5929], ["Si", 0.1656, 0.3395, 0.5918], ["Si", 0.3304, 0.6692, 0.5922], ["Si", 0.3375, 0.1621, 0.5914], ["Si", 0.4933, 0.4959, 0.594], ["Si", 0.6649, 0.8302, 0.5944], ["Si", 0.5046, 0.9988, 0.5928], ["Si", 0.6673, 0.3294, 0.592], ["Si", 0.8233, 0.6568, 0.5926], ["Si", 0.8352, 0.169, 0.5925], ["C", 0.1654, 0.6694, 0.5783], ["C", 0.3339, 0.9954, 0.5788], ["C", 0.1699, 0.1703, 0.5795], ["C", 0.3326, 0.5021, 0.579], ["C", 0.5012, 0.8323, 0.5791], ["C", 0.5001, 0.3331, 0.5793], ["C", 0.6609, 0.6631, 0.5798], ["C", 0.8327, 0.9995, 0.5799], ["C", 0.6676, 0.1648, 0.5784], ["C", 0.8296, 0.498, 0.5777], ["C", 0.9949, 0.832, 0.5807], ["C", 0.9991, 0.3361, 0.5786], ["Si", 0.1666, 0.6676, 0.5378], ["Si", 0.3336, 0.9984, 0.5379], ["Si", 0.1673, 0.1675, 0.538], ["Si", 0.3336, 0.5006, 0.538], ["Si", 0.5005, 0.8332, 0.5382], ["Si", 0.5003, 0.3338, 0.5381], ["Si", 0.665, 0.6657, 0.5384], ["Si", 0.8327, 0.9994, 0.5384], ["Si", 0.6668, 0.1661, 0.5378], ["Si", 0.8324, 0.4996, 0.5375], ["Si", 0.9986, 0.8328, 0.5386], ["Si", 0.9996, 0.3339, 0.5378], ["C", 0.1667, 0.5, 0.5242], ["C", 0.3333, 0.8333, 0.5242], ["C", 0.1667, 1.0, 0.5242], ["C", 0.3333, 0.3333, 0.5242], ["C", 0.5, 0.6667, 0.5242], ["C", 0.5, 0.1667, 0.5242], ["C", 0.6667, 0.5, 0.5242], ["C", 0.8333, 0.8333, 0.5242], ["C", 0.6667, 1.0, 0.5242], ["C", 0.8333, 0.3333, 0.5242], ["C", 0.0, 0.6667, 0.5242], ["C", 0.0, 0.1667, 0.5242], ["Si", 0.1667, 0.5, 0.4833], ["Si", 0.3333, 0.8333, 0.4833], ["Si", 0.1667, 1.0, 0.4833], ["Si", 0.3333, 0.3333, 0.4833], ["Si", 0.5, 0.6667, 0.4833], ["Si", 0.5, 0.1667, 0.4833], ["Si", 0.6667, 0.5, 0.4833], ["Si", 0.8333, 0.8333, 0.4833], ["Si", 0.6667, 1.0, 0.4833], ["Si", 0.8333, 0.3333, 0.4833], ["Si", 0.0, 0.6667, 0.4833], ["Si", 0.0, 0.1667, 0.4833], ["C", 0.1667, 0.6667, 0.4697], ["C", 0.3333, 0.0, 0.4697], ["C", 0.1667, 0.1667, 0.4697], ["C", 0.3333, 0.5, 0.4697], ["C", 0.5, 0.8333, 0.4697], ["C", 0.5, 0.3333, 0.4697], ["C", 0.6667, 0.6667, 0.4697], ["C", 0.8333, 0.0, 0.4697], ["C", 0.6667, 0.1667, 0.4697], ["C", 0.8333, 0.5, 0.4697], ["C", 0.0, 0.8333, 0.4697], ["C", 0.0, 0.3333, 0.4697], ["Si", 0.1667, 0.6667, 0.4289], ["Si", 0.3333, 0.0, 0.4289], ["Si", 0.1667, 0.1667, 0.4289], ["Si", 0.3333, 0.5, 0.4289], ["Si", 0.5, 0.8333, 0.4289], ["Si", 0.5, 0.3333, 0.4289], ["Si", 0.6667, 0.6667, 0.4289], ["Si", 0.8333, 0.0, 0.4289], ["Si", 0.6667, 0.1667, 0.4289], ["Si", 0.8333, 0.5, 0.4289], ["Si", 0.0, 0.8333, 0.4289], ["Si", 0.0, 0.3333, 0.4289], ["C", 1.0, 0.5, 0.4154], ["C", 0.1667, 0.8333, 0.4154], ["C", 0.0, 0.0, 0.4154], ["C", 0.1667, 0.3333, 0.4154], ["C", 0.3333, 0.6667, 0.4154], ["C", 0.3333, 0.1667, 0.4154], ["C", 0.5, 0.5, 0.4154], ["C", 0.6667, 0.8333, 0.4154], ["C", 0.5, 1.0, 0.4154], ["C", 0.6667, 0.3333, 0.4154], ["C", 0.8333, 0.6667, 0.4154], ["C", 0.8333, 0.1667, 0.4154], ["Si", 1.0, 0.5, 0.3745], ["Si", 0.1667, 0.8333, 0.3745], ["Si", 0.0, 0.0, 0.3745], ["Si", 0.1667, 0.3333, 0.3745], ["Si", 0.3333, 0.6667, 0.3745], ["Si", 0.3333, 0.1667, 0.3745], ["Si", 0.5, 0.5, 0.3745], ["Si", 0.6667, 0.8333, 0.3745], ["Si", 0.5, 1.0, 0.3745], ["Si", 0.6667, 0.3333, 0.3745], ["Si", 0.8333, 0.6667, 0.3745], ["Si", 0.8333, 0.1667, 0.3745], ["C", 0.1667, 0.6667, 0.3609], ["C", 0.3333, 0.0, 0.3609], ["C", 0.1667, 0.1667, 0.3609], ["C", 0.3333, 0.5, 0.3609], ["C", 0.5, 0.8333, 0.3609], ["C", 0.5, 0.3333, 0.3609], ["C", 0.6667, 0.6667, 0.3609], ["C", 0.8333, 0.0, 0.3609], ["C", 0.6667, 0.1667, 0.3609], ["C", 0.8333, 0.5, 0.3609], ["C", 0.0, 0.8333, 0.3609], ["C", 0.0, 0.3333, 0.3609], ["H", 0.1667, 0.6667, 0.3378], ["H", 0.3333, 0.0, 0.3378], ["H", 0.1667, 0.1667, 0.3378], ["H", 0.3333, 0.5, 0.3378], ["H", 0.5, 0.8333, 0.3378], ["H", 0.5, 0.3333, 0.3378], ["H", 0.6667, 0.6667, 0.3378], ["H", 0.8333, 0.0, 0.3378], ["H", 0.6667, 0.1667, 0.3378], ["H", 0.8333, 0.5, 0.3378], ["H", 0.0, 0.8333, 0.3378], ["H", 0.0, 0.3333, 0.3378], ["Si", 0.0018, 0.496, 0.9986], ["Si", 0.1668, 0.8332, 0.9982], ["Si", 0.9986, 0.9995, 0.9994], ["Si", 0.1668, 0.3296, 0.9987], ["Si", 0.3326, 0.661, 0.9992], ["Si", 0.3403, 0.1695, 0.9995], ["Si", 0.5057, 0.5021, 0.0001], ["Si", 0.6607, 0.8304, 0.0002], ["Si", 0.4947, 0.992, 0.0006], ["Si", 0.6721, 0.3432, 0.0004], ["Si", 0.8354, 0.6703, 0.9998], ["Si", 0.824, 0.1615, 0.9993], ["C", 0.167, 0.6657, 0.0119], ["C", 0.3317, 0.9987, 0.0131], ["C", 0.1685, 0.1652, 0.0122], ["C", 0.3332, 0.4961, 0.0128], ["C", 0.496, 0.8286, 0.0142], ["C", 0.5027, 0.3353, 0.0138], ["C", 0.6689, 0.6682, 0.0139], ["C", 0.8311, 0.9987, 0.0128], ["C", 0.6618, 0.1667, 0.0129], ["C", 0.8396, 0.5046, 0.0134], ["C", 0.0021, 0.8351, 0.0129], ["C", 0.9981, 0.3282, 0.0122], ["Si", 0.1666, 0.6667, 0.0536], ["Si", 0.3326, 0.9995, 0.0541], ["Si", 0.1671, 0.1664, 0.0538], ["Si", 0.3331, 0.4991, 0.054], ["Si", 0.4989, 0.832, 0.0545], ["Si", 0.5003, 0.3334, 0.0544], ["Si", 0.6672, 0.667, 0.0544], ["Si", 0.8331, 0.9998, 0.054], ["Si", 0.6654, 0.1667, 0.0541], ["Si", 0.8348, 0.5012, 0.0542], ["Si", 0.0006, 0.8337, 0.054], ["Si", 0.9997, 0.3322, 0.0537], ["C", 0.1667, 0.5, 0.0679], ["C", 0.3333, 0.8333, 0.0679], ["C", 0.1667, 1.0, 0.0679], ["C", 0.3333, 0.3333, 0.0679], ["C", 0.5, 0.6667, 0.0679], ["C", 0.5, 0.1667, 0.0679], ["C", 0.6667, 0.5, 0.0679], ["C", 0.8333, 0.8333, 0.0679], ["C", 0.6667, 1.0, 0.0679], ["C", 0.8333, 0.3333, 0.0679], ["C", 0.0, 0.6667, 0.0679], ["C", 0.0, 0.1667, 0.0679], ["Si", 0.1667, 0.5, 0.1088], ["Si", 0.3333, 0.8333, 0.1088], ["Si", 0.1667, 1.0, 0.1088], ["Si", 0.3333, 0.3333, 0.1088], ["Si", 0.5, 0.6667, 0.1088], ["Si", 0.5, 0.1667, 0.1088], ["Si", 0.6667, 0.5, 0.1088], ["Si", 0.8333, 0.8333, 0.1088], ["Si", 0.6667, 1.0, 0.1088], ["Si", 0.8333, 0.3333, 0.1088], ["Si", 0.0, 0.6667, 0.1088], ["Si", 0.0, 0.1667, 0.1088], ["C", 0.1667, 0.6667, 0.1224], ["C", 0.3333, 0.0, 0.1224], ["C", 0.1667, 0.1667, 0.1224], ["C", 0.3333, 0.5, 0.1224], ["C", 0.5, 0.8333, 0.1224], ["C", 0.5, 0.3333, 0.1224], ["C", 0.6667, 0.6667, 0.1224], ["C", 0.8333, 0.0, 0.1224], ["C", 0.6667, 0.1667, 0.1224], ["C", 0.8333, 0.5, 0.1224], ["C", 0.0, 0.8333, 0.1224], ["C", 0.0, 0.3333, 0.1224], ["Si", 0.1667, 0.6667, 0.1632], ["Si", 0.3333, 0.0, 0.1632], ["Si", 0.1667, 0.1667, 0.1632], ["Si", 0.3333, 0.5, 0.1632], ["Si", 0.5, 0.8333, 0.1632], ["Si", 0.5, 0.3333, 0.1632], ["Si", 0.6667, 0.6667, 0.1632], ["Si", 0.8333, 0.0, 0.1632], ["Si", 0.6667, 0.1667, 0.1632], ["Si", 0.8333, 0.5, 0.1632], ["Si", 0.0, 0.8333, 0.1632], ["Si", 0.0, 0.3333, 0.1632], ["C", 1.0, 0.5, 0.1767], ["C", 0.1667, 0.8333, 0.1767], ["C", 0.0, 0.0, 0.1767], ["C", 0.1667, 0.3333, 0.1767], ["C", 0.3333, 0.6667, 0.1767], ["C", 0.3333, 0.1667, 0.1767], ["C", 0.5, 0.5, 0.1767], ["C", 0.6667, 0.8333, 0.1767], ["C", 0.5, 1.0, 0.1767], ["C", 0.6667, 0.3333, 0.1767], ["C", 0.8333, 0.6667, 0.1767], ["C", 0.8333, 0.1667, 0.1767], ["Si", 1.0, 0.5, 0.2176], ["Si", 0.1667, 0.8333, 0.2176], ["Si", 0.0, 0.0, 0.2176], ["Si", 0.1667, 0.3333, 0.2176], ["Si", 0.3333, 0.6667, 0.2176], ["Si", 0.3333, 0.1667, 0.2176], ["Si", 0.5, 0.5, 0.2176], ["Si", 0.6667, 0.8333, 0.2176], ["Si", 0.5, 1.0, 0.2176], ["Si", 0.6667, 0.3333, 0.2176], ["Si", 0.8333, 0.6667, 0.2176], ["Si", 0.8333, 0.1667, 0.2176], ["C", 0.1667, 0.6667, 0.2312], ["C", 0.3333, 0.0, 0.2312], ["C", 0.1667, 0.1667, 0.2312], ["C", 0.3333, 0.5, 0.2312], ["C", 0.5, 0.8333, 0.2312], ["C", 0.5, 0.3333, 0.2312], ["C", 0.6667, 0.6667, 0.2312], ["C", 0.8333, 0.0, 0.2312], ["C", 0.6667, 0.1667, 0.2312], ["C", 0.8333, 0.5, 0.2312], ["C", 0.0, 0.8333, 0.2312], ["C", 0.0, 0.3333, 0.2312], ["H", 0.1667, 0.6667, 0.2544], ["H", 0.3333, 0.0, 0.2544], ["H", 0.1667, 0.1667, 0.2544], ["H", 0.3333, 0.5, 0.2544], ["H", 0.5, 0.8333, 0.2544], ["H", 0.5, 0.3333, 0.2544], ["H", 0.6667, 0.6667, 0.2544], ["H", 0.8333, 0.0, 0.2544], ["H", 0.6667, 0.1667, 0.2544], ["H", 0.8333, 0.5, 0.2544], ["H", 0.0, 0.8333, 0.2544], ["H", 0.0, 0.3333, 0.2544], ["Nd", 0.526, 0.9114, 0.8373], ["Nd", 0.4103, 0.2837, 0.7254], ["O", 0.4297, 0.2144, 0.6816], ["O", 0.2842, 0.8007, 0.8477], ["O", 0.6669, 0.8279, 0.6304], ["Nd", 0.9437, 0.8271, 0.655], ["O", 0.3587, 0.1762, 0.9636], ["O", 0.1879, 0.5543, 0.6904], ["O", 0.8095, 0.8831, 0.6912], ["Nd", 0.3656, 0.473, 0.9334], ["Nd", 0.9704, 0.2636, 0.9315], ["Nd", 0.1681, 0.435, 0.7311], ["O", 0.5815, 0.6934, 0.826], ["O", 0.9465, 0.8262, 0.7499], ["O", 0.7187, 0.8854, 0.7586], ["Nd", 0.632, 0.4391, 0.6593], ["O", 0.5509, 0.1281, 0.846], ["Nd", 0.415, 0.6459, 0.666], ["O", 0.17, 0.8392, 0.9618], ["O", 0.6705, 0.3204, 0.6269], ["O", 0.6331, 0.4128, 0.8426], ["O", 0.3245, 0.6754, 0.6272], ["O", 0.8432, 0.6847, 0.9641], ["Nd", 0.5916, 0.1755, 0.9391], ["O", 0.118, 0.6718, 0.9038], ["Nd", 0.7978, 0.8389, 0.9346], ["O", 0.7966, 0.3206, 0.9083], ["O", 0.492, 0.512, 0.6991], ["O", 0.1354, 0.2487, 0.6978], ["O", 0.4806, 0.873, 0.6919], ["O", 0.6895, 0.3715, 0.9652], ["Nd", 0.0605, 0.7694, 0.8636], ["O", 0.9966, 0.9988, 0.9632], ["Nd", 0.7891, 0.3101, 0.8575], ["O", 0.3388, 0.1833, 0.8151], ["Nd", 0.9951, 0.109, 0.8634], ["O", 0.1304, 0.919, 0.6888], ["O", 0.0996, 0.3288, 0.8861], ["O", 0.8471, 0.1761, 0.628], ["Nd", 0.6087, 0.5726, 0.8696], ["O", 0.2559, 0.8659, 0.7572], ["Nd", 0.6919, 0.6801, 0.7249], ["O", 0.7957, 0.1512, 0.964], ["O", 0.8115, 0.5624, 0.704], ["Nd", 0.0421, 0.5564, 0.8003], ["O", 0.9591, 0.0031, 0.8074], ["Nd", 0.3378, 0.798, 0.9296], ["O", 0.6441, 0.8258, 0.9653], ["Nd", 0.5734, 0.2494, 0.7991], ["O", 0.157, 0.8413, 0.6292], ["O", 0.7913, 0.0962, 0.8426], ["O", 0.4399, 0.3762, 0.8941], ["O", 0.4769, 0.4825, 0.6306], ["Nd", 0.2256, 0.2183, 0.6546], ["Nd", 0.1885, 0.0267, 0.9336], ["Nd", 0.1665, 0.9949, 0.7874], ["O", 0.8219, 0.6871, 0.8949], ["O", 0.5661, 0.0068, 0.7915], ["O", 0.1669, 0.3223, 0.9623], ["O", 0.4813, 0.973, 0.9652], ["Nd", 0.9753, 0.0495, 0.7257], ["Nd", 0.3466, 0.9744, 0.6603], ["O", 0.8249, 0.3329, 0.8008], ["O", 0.9927, 0.5288, 0.8498], ["O", 0.1638, 0.3518, 0.6277], ["O", 0.8001, 0.6337, 0.6282], ["Nd", 0.7994, 0.3438, 0.7295], ["O", 0.8096, 0.24, 0.6888], ["Nd", 0.0024, 0.3826, 0.6573], ["Nd", 0.3867, 0.1737, 0.8663], ["O", 0.2034, 0.1679, 0.7526], ["Nd", 0.7992, 0.7612, 0.7939], ["O", 0.3457, 0.1466, 0.6266], ["O", 0.3293, 0.6454, 0.9636], ["O", 0.9919, 0.5212, 0.626], ["O", 0.2134, 0.4972, 0.8176], ["Nd", 0.8241, 0.1081, 0.7903], ["Nd", 0.7015, 0.013, 0.6617], ["O", 0.374, 0.6219, 0.7571], ["O", 0.0005, 0.752, 0.8117], ["Nd", 0.8912, 0.5531, 0.9317], ["Nd", 0.0715, 0.7425, 0.7242], ["O", 0.3907, 0.0362, 0.9091], ["O", 0.9363, 0.2266, 0.7472], ["O", 0.4238, 0.6629, 0.8981], ["O", 0.8912, 0.0438, 0.9065], ["O", 0.5221, 0.5093, 0.9652], ["O", 0.5677, 0.2284, 0.7479], ["Nd", 0.4151, 0.5165, 0.7957], ["Nd", 0.2133, 0.559, 0.8666], ["O", 0.1403, 0.0123, 0.8784], ["O", 0.0185, 0.0274, 0.6291], ["O", 0.6136, 0.5338, 0.7686], ["O", 0.0231, 0.5279, 0.7481], ["O", 0.0032, 0.4826, 0.9631], ["Nd", 0.472, 0.8708, 0.7478], ["O", 0.5195, 0.998, 0.6285]]}, "definitions": "The barrier for holes is the channel's valence edge less the insulator's, and that for electrons is the insulator's conduction edge less the channel's. By our own rule, the glass's valence edge passes over one filled level for every 20 anions, which in oxides usually puts it 0.2 to 0.7 eV under the highest, and with nitrogen can put it further. Its conduction edge passes over up to as many empty levels that are spread over fewer than ten atoms.", "notes_on_the_results": {"caveats": ["Half or more of this design's stacks partly crystallised, so its mean barriers aren't those of a wholly amorphous insulator."]}, "run_times": ["r²SCAN and HSE06 on the channel's crystal in our DFT code (8 atoms): 8 s on 16 vCPUs (Intel Xeon).", "melt, quench and vibrations of the glass with PET-MAD, 6 runs (95 atoms): 1,860 to 2,078 s each on 4 vCPUs (AMD EPYC).", "r²SCAN relaxation of the glass in our DFT code, 6 runs (95 atoms): 143 to 691 s each on 16 vCPUs (AMD EPYC, Intel Xeon).", "levels of the glass in our DFT code, once with HSE06 and twice with dielectric-dependent PBE0, 6 runs (95 atoms): 255 to 420 s each on 16 vCPUs (AMD EPYC, Intel Xeon).", "melt and quench of the insulator on the channel with PET-MAD, 10 runs (265 atoms): 585 to 1,486 s each on 16 vCPUs (AMD EPYC).", "r²SCAN relaxation of the stack in our DFT code, 10 runs (361 atoms): 249 to 399 s each on 16 vCPUs (AMD EPYC, Intel Xeon)."]}